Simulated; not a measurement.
{"formula": "Bi2O3", "space_group": "P2_1/c", "property": "relaxed structure and ground state", "method": {"name": "rev-vdW-DF2", "program": "VASP 6.6.1", "in_general": "The crystal is relaxed with density functional theory in VASP, a plane-wave PAW code, using rev-vdW-DF2, a nonlocal van der Waals functional, with spin. DFT starts from a learned potential's guess (PET-MAD or PET-OMat) where that lies near the starting structure, and from the starting structure too where the guess goes far. A few collinear magnetic orders are tried wherever a moment survives, and the relaxation keeps the starting symmetry unless such an order lowers it. All this is at 0 K, for perfectly ordered crystals, without zero-point energy, spin–orbit coupling or a Hubbard U. VASP gives the energies, forces and stresses, and our own optimiser moves the atoms and the cell, with the stress corrected for the finite cutoff.", "caveats": ["Spin–orbit coupling, which is left out, may narrow this gap. In our tests on 266 insulators with bismuth, pooled over methods from PBE and r²SCAN to hybrids and G₀W₀, it took 0.45 eV off the gap in the median, and up to 1.7."]}, "values": {"volume_Å3_per_atom": 16.63, "density_g_per_cm3": 9.31, "formation_energy_eV_per_atom": -1.32, "band_gap_eV": 2.18, "least_direct_gap_eV": 2.43, "magnetic_order": "none"}, "structure": {"cell": {"a": 5.91, "b": 8.138, "c": 7.479, "beta": 112.42}, "sites": [["Bi", "4e", 0.0229, 0.1874, 0.3667], ["Bi", "4e", 0.4609, 0.5435, 0.7243], ["O", "4e", 0.2293, 0.533, 0.986], ["O", "4e", 0.2642, 0.5515, 0.3761], ["O", "4e", 0.2774, 0.204, 0.2069]], "relaxed_in": "rev-vdW-DF2", "starting_structure": "a measured one from the Crystallography Open Database", "before_relaxation": {"space_group": "P2_1/c", "cell": {"a": 5.844, "b": 8.157, "c": 7.503, "beta": 112.97}, "sites": [["Bi", "4e", 0.0227, 0.1837, 0.3615], ["Bi", "4e", 0.4599, 0.5426, 0.7238], ["O", "4e", 0.232, 0.5283, 0.9894], ["O", "4e", 0.2649, 0.5477, 0.3728], ["O", "4e", 0.2771, 0.1957, 0.2074]]}}, "measured": ["Measured at an unlisted temperature: a = 5.844 Å, b = 8.157 Å, c = 7.503 Å and β = 112.97° (Ivanov et al., Powder Diffraction 16, 227, 2001; COD 1526458). The relaxed volume is 1.0% larger. In the measured cell, the relaxed fractional coordinates put every atom within 0.07 Å of its measured place."], "notes_on_the_results": {"notes": ["Relaxed Bi₂O₃: space group P2_1/c, 20 atoms in the primitive cell, 16.63 Å³ per atom, 9.31 g/cm³", "Neighbours: Bi1 has 5 O at 2.16 to 2.57 Å. Bi2 has 6 O at 2.17 to 2.78 Å. O1 has 4 Bi at 2.16 to 2.78 Å. O2 has 3 Bi (1 at 2.17, 1 at 2.25 and 1 at 2.41 Å). O3 has 4 Bi at 2.25 to 2.57 Å. The shortest Bi–Bi distance is 3.46 Å.", "Formation energy: −1.320 eV per atom, from rhombohedral Bi (space group R-3m) and O₂ molecules.", "Magnetism: no moments survive from a start with parallel spins.", "Band gap (rev-vdW-DF2): 2.18 eV, indirect, from a point near k = (0.15, 0, −0.51) to Γ. The least direct gap is 2.43 eV, at a point near k = (0.29, 0, 0.29). Spin–orbit coupling, which is left out, may narrow this gap. In our tests on 266 insulators with bismuth, pooled over methods from PBE and r²SCAN to hybrids and G₀W₀, it took 0.45 eV off the gap in the median, and up to 1.7. Here k is in the reciprocal axes of the conventional cell."]}, "run_times": {"this_calculation": ["VASP, rev-vdW-DF2 single point, 2 runs (20 atoms): 2.0 min (72 k-points) and 2.0 min (20 k-points, spin-polarised, light settings) on 32 vCPUs (AMD EPYC).", "The learned potential PET-OMat, finite-difference Hessian to precondition DFT's relaxation (20 atoms): 10 s on 4 vCPUs (Intel Xeon).", "VASP, rev-vdW-DF2 relaxation (20 atoms, 20 k-points, 4 steps): 4.2 min on 32 vCPUs (Intel Xeon).", "VASP, rev-vdW-DF2 single point with band energies (20 atoms, 36 k-points, bands at 115 k-points): 6.8 min on 32 vCPUs (Intel Xeon).", "Together these used 8.0 vCPU-hours."]}}